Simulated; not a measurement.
{"series": "Ions by the loss of X from Si(OEt)2X, in the gas", "what_changes": "the ligand X", "about": "These values are gathered from the members' own records, and the series may have further members that aren't given here. A pair of members is compared in the methods that have both. The methods disagree on it if two put it in opposite orders, each by more than any stated margin, and it's otherwise too close to tell if one is within that margin. Signs are counted likewise. A percentage is null where the mean size is within the margin. Agreement between methods doesn't show that they're right.", "quantities": [{"quantity": "the threshold at 0 K of dissociative attachment, with the electron on what is lost, in eV", "methods_and_checks": ["A threshold is the least energy that an electron has to bring for the parts at rest, with no barrier or resonance calculated, and a negative one means that the step gives out energy. Single points in PySCF, in a triple-zeta basis with diffuse functions (quadruple zeta for CCSD(T)), on ωB97X-D3(BJ) structures, with a shared spin–orbit shift and, unless the value is vertical, zero-point energy. A member may never have been made. Each ion has the lowest form that any start reached. Other isomers weren't searched for, and may lie lower. Thresholds of attachment aren't checked against measurements."], "members": [{"member": "e⁻ + SiH(OEt)2 → Si(OEt)2 + H⁻ (X = H)", "ωB97M-V": 0.79, "PBE0-D3(BJ)": 1.2, "r²SCAN-D4": 1.25, "B2GP-PLYP-D3(BJ)": 1.19, "CCSD(T)": 0.96}, {"member": "e⁻ + SiMe(OEt)2 → Si(OEt)2 + CH3⁻ (X = Me)", "ωB97M-V": 1.52, "PBE0-D3(BJ)": 1.91, "r²SCAN-D4": 1.93, "B2GP-PLYP-D3(BJ)": 1.73, "CCSD(T)": 1.61}, {"member": "e⁻ + Si(OH)(OEt)2 → Si(OEt)2 + OH⁻ (X = OH, hydroxo)", "ωB97M-V": 1.49, "PBE0-D3(BJ)": 1.82, "r²SCAN-D4": 1.94, "B2GP-PLYP-D3(BJ)": 1.64, "CCSD(T)": 1.57}, {"member": "e⁻ + Si(OEt)3 → Si(OEt)2 + OEt⁻ (X = OEt, ethoxo)", "ωB97M-V": 1.05, "PBE0-D3(BJ)": 1.3, "r²SCAN-D4": 1.38, "B2GP-PLYP-D3(BJ)": 1.25}], "agreement": {"margin": 0.05, "all methods": {"on_each_member's_sign": {"agree": 4, "disagree": 0}, "on_each_pair's_order": {"agree": 5, "disagree": 0, "too_close_to_tell": 1}}, "PBE0-D3(BJ) against ωB97M-V": {"on_each_member's_sign": {"agree": 4, "disagree": 0}, "on_each_pair's_order": {"agree": 5, "disagree": 0, "too_close_to_tell": 1}, "mean_difference": 0.345, "mean_absolute_difference_as_percent_of_the_mean_size": 28.5, "mean_absolute_difference_in_changes_between_members_as_percent_of_their_mean_size": 20.5}, "r²SCAN-D4 against ωB97M-V": {"on_each_member's_sign": {"agree": 4, "disagree": 0}, "on_each_pair's_order": {"agree": 5, "disagree": 0, "too_close_to_tell": 1}, "mean_difference": 0.412, "mean_absolute_difference_as_percent_of_the_mean_size": 34.0, "mean_absolute_difference_in_changes_between_members_as_percent_of_their_mean_size": 16.3}, "B2GP-PLYP-D3(BJ) against ωB97M-V": {"on_each_member's_sign": {"agree": 4, "disagree": 0}, "on_each_pair's_order": {"agree": 5, "disagree": 0, "too_close_to_tell": 1}, "mean_difference": 0.24, "mean_absolute_difference_as_percent_of_the_mean_size": 19.8, "mean_absolute_difference_in_changes_between_members_as_percent_of_their_mean_size": 28.9}, "CCSD(T) against ωB97M-V": {"on_each_member's_sign": {"agree": 3, "disagree": 0}, "on_each_pair's_order": {"agree": 2, "disagree": 0, "too_close_to_tell": 1}, "mean_difference": 0.113, "mean_absolute_difference_as_percent_of_the_mean_size": 8.9, "mean_absolute_difference_in_changes_between_members_as_percent_of_their_mean_size": 12.3}}}, {"quantity": "the threshold at 0 K of dissociative ionisation, in eV", "methods_and_checks": ["A threshold is the least energy that an electron has to bring for the parts at rest, with no barrier or resonance calculated, and a negative one means that the step gives out energy. Single points in PySCF, in a triple-zeta basis with diffuse functions (quadruple zeta for CCSD(T)), on ωB97X-D3(BJ) structures, with a shared spin–orbit shift and, unless the value is vertical, zero-point energy. A member may never have been made. Each ion has the lowest form that any start reached. Other isomers weren't searched for, and may lie lower. The check that follows covers only the members that are marked as within it. On 16 measured thresholds of dissociative ionisation (of halomethanes, three hydrides and three carbonyls), ωB97M-V is off by a mean of 0.25 eV (2.1%), which passes the limit of 3% that was set beforehand, as do its trends."], "members": [{"member": "e⁻ + SiH(OEt)2 → Si(OEt)2⁺ + H + 2 e⁻ (X = H)", "ωB97M-V": 9.93, "PBE0-D3(BJ)": 9.94, "r²SCAN-D4": 9.94, "B2GP-PLYP-D3(BJ)": 9.91, "CCSD(T)": 10.08}, {"member": "e⁻ + SiMe(OEt)2 → Si(OEt)2⁺ + CH3 + 2 e⁻ (X = Me)", "ωB97M-V": 9.94, "PBE0-D3(BJ)": 9.99, "r²SCAN-D4": 9.81, "B2GP-PLYP-D3(BJ)": 9.9, "CCSD(T)": 10.06}, {"member": "e⁻ + Si(OH)(OEt)2 → Si(OEt)2⁺ + OH + 2 e⁻ (X = OH, hydroxo)", "ωB97M-V": 11.57, "PBE0-D3(BJ)": 11.55, "r²SCAN-D4": 11.56, "B2GP-PLYP-D3(BJ)": 11.59, "CCSD(T)": 11.75}, {"member": "e⁻ + Si(OEt)3 → Si(OEt)2⁺ + OEt + 2 e⁻ (X = OEt, ethoxo)", "note": "OEt keeps 1 imaginary mode, of up to 64i cm⁻¹, which pushing the atoms that way didn't remove.", "ωB97M-V": 10.97, "PBE0-D3(BJ)": 10.91, "r²SCAN-D4": 10.88, "B2GP-PLYP-D3(BJ)": 11.07}], "agreement": {"margin": 0.05, "all methods": {"on_each_member's_sign": {"agree": 4, "disagree": 0}, "on_each_pair's_order": {"agree": 5, "disagree": 0, "too_close_to_tell": 1}}, "PBE0-D3(BJ) against ωB97M-V": {"on_each_member's_sign": {"agree": 4, "disagree": 0}, "on_each_pair's_order": {"agree": 5, "disagree": 0, "too_close_to_tell": 1}, "mean_difference": -0.005, "mean_absolute_difference_as_percent_of_the_mean_size": 0.3, "mean_absolute_difference_in_changes_between_members_as_percent_of_their_mean_size": 6.1}, "r²SCAN-D4 against ωB97M-V": {"on_each_member's_sign": {"agree": 4, "disagree": 0}, "on_each_pair's_order": {"agree": 5, "disagree": 0, "too_close_to_tell": 1}, "mean_difference": -0.055, "mean_absolute_difference_as_percent_of_the_mean_size": 0.6, "mean_absolute_difference_in_changes_between_members_as_percent_of_their_mean_size": 8.4}, "B2GP-PLYP-D3(BJ) against ωB97M-V": {"on_each_member's_sign": {"agree": 4, "disagree": 0}, "on_each_pair's_order": {"agree": 5, "disagree": 0, "too_close_to_tell": 1}, "mean_difference": 0.015, "mean_absolute_difference_as_percent_of_the_mean_size": 0.4, "mean_absolute_difference_in_changes_between_members_as_percent_of_their_mean_size": 7.7}, "CCSD(T) against ωB97M-V": {"on_each_member's_sign": {"agree": 3, "disagree": 0}, "on_each_pair's_order": {"agree": 2, "disagree": 0, "too_close_to_tell": 1}, "mean_difference": 0.15, "mean_absolute_difference_as_percent_of_the_mean_size": 1.4, "mean_absolute_difference_in_changes_between_members_as_percent_of_their_mean_size": 3.7}}}, {"quantity": "the threshold at 0 K of dissociative attachment, with the electron on what remains, in eV", "methods_and_checks": ["A threshold is the least energy that an electron has to bring for the parts at rest, with no barrier or resonance calculated, and a negative one means that the step gives out energy. Single points in PySCF, in a triple-zeta basis with diffuse functions (quadruple zeta for CCSD(T)), on ωB97X-D3(BJ) structures, with a shared spin–orbit shift and, unless the value is vertical, zero-point energy. A member may never have been made. Each ion has the lowest form that any start reached. Other isomers weren't searched for, and may lie lower. Thresholds of attachment aren't checked against measurements."], "members": [{"member": "e⁻ + SiH(OEt)2 → Si(OEt)2⁻ + H (X = H)", "ωB97M-V": 1.87, "PBE0-D3(BJ)": 1.87, "r²SCAN-D4": 1.95, "B2GP-PLYP-D3(BJ)": 1.97, "CCSD(T)": 1.91}, {"member": "e⁻ + SiMe(OEt)2 → Si(OEt)2⁻ + CH3 (X = Me)", "ωB97M-V": 1.88, "PBE0-D3(BJ)": 1.92, "r²SCAN-D4": 1.82, "B2GP-PLYP-D3(BJ)": 1.95, "CCSD(T)": 1.89}, {"member": "e⁻ + Si(OH)(OEt)2 → Si(OEt)2⁻ + OH (X = OH, hydroxo)", "ωB97M-V": 3.5, "PBE0-D3(BJ)": 3.48, "r²SCAN-D4": 3.57, "B2GP-PLYP-D3(BJ)": 3.65, "CCSD(T)": 3.57}, {"member": "e⁻ + Si(OEt)3 → Si(OEt)2⁻ + OEt (X = OEt, ethoxo)", "note": "OEt keeps 1 imaginary mode, of up to 64i cm⁻¹, which pushing the atoms that way didn't remove.", "ωB97M-V": 2.91, "PBE0-D3(BJ)": 2.84, "r²SCAN-D4": 2.89, "B2GP-PLYP-D3(BJ)": 3.13}], "agreement": {"margin": 0.05, "all methods": {"on_each_member's_sign": {"agree": 4, "disagree": 0}, "on_each_pair's_order": {"agree": 5, "disagree": 0, "too_close_to_tell": 1}}, "PBE0-D3(BJ) against ωB97M-V": {"on_each_member's_sign": {"agree": 4, "disagree": 0}, "on_each_pair's_order": {"agree": 5, "disagree": 0, "too_close_to_tell": 1}, "mean_difference": -0.0125, "mean_absolute_difference_as_percent_of_the_mean_size": 1.3, "mean_absolute_difference_in_changes_between_members_as_percent_of_their_mean_size": 5.9}, "r²SCAN-D4 against ωB97M-V": {"on_each_member's_sign": {"agree": 4, "disagree": 0}, "on_each_pair's_order": {"agree": 5, "disagree": 0, "too_close_to_tell": 1}, "mean_difference": 0.0175, "mean_absolute_difference_as_percent_of_the_mean_size": 2.3, "mean_absolute_difference_in_changes_between_members_as_percent_of_their_mean_size": 8.6}, "B2GP-PLYP-D3(BJ) against ωB97M-V": {"on_each_member's_sign": {"agree": 4, "disagree": 0}, "on_each_pair's_order": {"agree": 5, "disagree": 0, "too_close_to_tell": 1}, "mean_difference": 0.135, "mean_absolute_difference_as_percent_of_the_mean_size": 5.3, "mean_absolute_difference_in_changes_between_members_as_percent_of_their_mean_size": 8.4}, "CCSD(T) against ωB97M-V": {"on_each_member's_sign": {"agree": 3, "disagree": 0}, "on_each_pair's_order": {"agree": 2, "disagree": 0, "too_close_to_tell": 1}, "mean_difference": 0.04, "mean_absolute_difference_as_percent_of_the_mean_size": 1.7, "mean_absolute_difference_in_changes_between_members_as_percent_of_their_mean_size": 3.7}}}]}